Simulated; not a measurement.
{"material": "amorphous SiO₂/largely crystalline HfO₂ with an oxide layer of 75% Dy and 25% Y", "family": "dipole layers between amorphous silica and largely crystalline hafnia", "design": {"dopant": "Y", "codopant": "Dy", "share": 75}, "added_cations_1e14_per_cm2": {"Dy": 5.44, "Y": 1.81}, "method": "Learned potentials made this structure. NEP89 quenched the two films, and PET-MAD relaxed them, and then, with every mass set to 25 u, melted the middle of the stack at 5000 K, held it at 3200 K for 4.5 ps, cooled it to 1400 K in 9 ps and then to 100 K, and relaxed it. r²SCAN in our DFT code at 500 eV (PAW, Γ point, dipole correction) then relaxed it for up to 12 steps, towards 0.12 eV/Å. Atoms tagged 0 stayed where the potentials put them, and those tagged 2 moved as one body. The undoped stacks' and crystalline oxides' values were calculated beforehand in our DFT code, with the same PAW files. A threshold shift is the vacuum step of a blank, which is the same stack with a layer of HfO₂, less this stack's. The learned potential is poor for open 4f shells, so it melted Y in place of Dy, and only the DFT relaxation tells the two apart. There Dy is trivalent, with its 4f electrons held in the core, so their levels are left out of the gap.", "check_against_measurements": "This method missed its check: for six elements, differences between mean shifts were 0.32 V off, where 0.25 was allowed and predicting no change gives 0.44. That supports a large change's direction, and not its size. The other quantities are unchecked. Measured with Dy alone, in other stacks: about −0.25 V from a 1 nm cap, of which an unknown share reached the interface (Van Elshocht et al., Journal of Vacuum Science and Technology B 27, 209, 2009). Measured with Y alone, in other stacks: −0.14 V for 0.1 nm of its oxide, and −0.22 V for 0.7 nm (Zheng et al., IEEE Transactions on Electron Devices, 2022).", "limits": "There is no silicon channel, gate metal or fixed charge, and the layer was put at the interface by hand. The potentials have no explicit long-range electrostatics. PET-MAD's energies favour large dipoles more than r²SCAN's do, so it probably exaggerates differences between layers. The slab's free faces can set its gap. The melt's height is fixed by an assumed volume for each oxide, which the added thickness mostly repeats.", "note": "This is one small glass. Its step scatters from glass to glass by 0.6 to 1.2 V, depending on the layer, so only the mean of many is a prediction. A state's shares are as our DFT code divides it among the atoms, and another division would give other shares.", "caution": "Some of these results are doubtful; see the notes after them.", "zero_of_the_shifts": "The blank only adds HfO₂ to HfO₂, which should shift nothing, yet its vacuum step lies 0.26 ± 0.05 V from that of the stack with no layer, for an unknown cause. So the zero of these shifts is unsure by about that much, and those from the blank were mostly more negative than the measured ones.", "threshold_shift_of_all_cells_V": {"mean": -0.321, "standard_error": 0.068, "cells": 128, "mean_from_the_stack_with_no_layer": -0.056}, "r2SCAN": {"vacuum_step_hafnia_less_silica_eV": -2.52, "slab_gap_eV": 3.057, "highest_filled_state_shares": {"Si": 0.03, "O": 0.94, "Hf": 0.0, "Dy": 0.02, "Y": 0.0}, "lowest_empty_state_shares": {"Si": 0.0, "O": 0.4, "Hf": 0.6, "Dy": 0.0, "Y": 0.0}, "threshold_shift_V": 0.438, "largest_force_left_eV_per_angstrom": 0.104, "dopants": {"Dy": {"effective_coordination_number": 5.34, "oxygen_bond_angstrom": 2.269, "share_of_its_oxygens_on_Si": 0.52, "share_of_its_oxygens_on_Hf": 0.48}, "Y": {"effective_coordination_number": 5.08, "oxygen_bond_angstrom": 2.261, "share_of_its_oxygens_on_Si": 0.33, "share_of_its_oxygens_on_Hf": 0.67}}, "Si_O_Si_bridges": 41, "oxygens_on_one_Si": 14, "O_O_bonds": 0}, "structure_from_the_learned_potentials": {"cell_angstrom": [10.5, 10.5, 29.0], "elements": "Si Si Si O O Si O Si O O O O O Si O Si O Si O O O Si O O Si O O O O O Si Si Si O Si Si O Si O O O O Si O Si O O O O O Si Si O O O Si Si O O O Si O O Si O O O O O O O O Hf O O O Hf O O O O O O O O O O O Hf Hf O O O O Hf O Hf Hf Hf Hf Hf O O O O Hf O Hf O Hf Hf O O O O Hf O O Hf O Hf Hf Hf O O Hf Hf O Hf Hf O O O O Hf O O O O O O O O O Dy Dy Dy O O O Y O Dy Y O O O O O O Dy Dy O O", "tags": "10000010011110101010001000001111110011000001101000111111111011110110100012221221221222211111122111212121121212221121112221122111221221211122122111111111111111111111", "positions_angstrom": [[5.72, 4.17, 11.517], [4.351, 6.326, 8.798], [2.448, 8.462, 7.949], [2.838, 4.144, 6.109], [7.627, 9.33, 5.251], [5.653, 1.527, 7.698], [5.117, 0.801, 9.019], [7.677, 0.293, 5.945], [6.146, 0.677, 6.379], [8.791, 5.326, 12.18], [5.596, 8.84, 18.777], [3.71, 6.44, 10.256], [5.551, 5.672, 12.014], [7.079, 5.138, 6.051], [7.115, 9.646, 10.84], [1.261, 4.443, 6.358], [1.75, 3.731, 10.357], [0.442, 7.311, 6.299], [4.333, 9.495, 10.799], [1.574, 8.473, 6.565], [0.241, 3.421, 5.557], [9.214, 2.897, 5.874], [5.903, 3.26, 12.87], [8.537, 1.519, 5.214], [8.112, 7.9, 5.881], [5.745, 7.101, 8.639], [7.882, 7.853, 7.502], [10.353, 6.924, 7.75], [9.611, 4.118, 9.92], [9.308, 10.474, 11.982], [0.058, 7.575, 9.278], [8.706, 10.004, 10.558], [8.413, 4.96, 10.682], [0.542, 6.205, 10.067], [7.291, 6.694, 8.491], [4.309, 4.074, 6.787], [5.393, 0.335, 12.685], [6.839, 1.744, 16.642], [3.362, 9.729, 8.297], [4.557, 2.524, 7.099], [8.149, 4.062, 5.489], [8.451, 0.153, 7.363], [8.473, 1.536, 8.231], [9.496, 8.673, 9.948], [3.86, 0.054, 9.635], [7.405, 5.312, 7.643], [1.402, 8.488, 9.197], [3.285, 7.091, 7.863], [7.002, 2.208, 8.301], [9.685, 7.836, 5.447], [5.777, 9.568, 11.788], [7.078, 3.042, 13.945], [8.119, 6.37, 9.835], [4.436, 3.508, 10.732], [8.345, 2.292, 13.26], [9.124, 0.842, 13.349], [0.936, 1.562, 15.102], [8.894, 0.87, 9.663], [0.188, 1.227, 13.69], [4.376, 4.826, 8.222], [2.968, 2.91, 11.041], [7.051, 4.056, 10.587], [2.787, 2.857, 12.679], [0.615, 4.623, 9.554], [0.984, 4.418, 7.978], [3.0, 1.229, 10.548], [0.449, 2.647, 18.179], [9.368, 2.627, 7.471], [2.65, 8.934, 13.516], [7.318, 6.586, 5.316], [1.026, 5.926, 5.721], [5.529, 4.662, 5.861], [7.202, 9.681, 19.613], [3.999, 6.225, 21.963], [6.486, 0.979, 23.722], [3.999, 9.724, 21.965], [1.864, 2.344, 19.607], [6.528, 6.225, 21.765], [1.281, 6.221, 21.786], [9.795, 4.878, 16.251], [6.485, 4.476, 23.72], [3.686, 0.971, 23.783], [5.125, 4.055, 20.0], [8.926, 7.973, 23.786], [1.24, 4.472, 23.742], [6.486, 7.982, 23.715], [9.255, 2.718, 21.971], [5.993, 2.761, 17.702], [9.754, 0.881, 18.119], [8.546, 6.059, 19.947], [8.598, 9.51, 17.95], [10.325, 8.188, 15.919], [5.83, 7.884, 15.816], [6.528, 9.732, 21.761], [2.538, 6.222, 23.366], [0.265, 0.896, 20.047], [1.813, 6.303, 19.721], [4.785, 7.566, 17.467], [10.373, 0.97, 22.266], [4.206, 4.355, 18.162], [7.779, 9.723, 23.35], [6.33, 0.261, 16.955], [1.282, 9.723, 21.785], [7.752, 4.343, 19.287], [8.529, 6.593, 18.014], [2.537, 2.721, 23.366], [3.394, 9.017, 17.075], [10.37, 4.47, 22.268], [2.795, 8.021, 20.128], [7.778, 6.223, 23.353], [2.537, 9.722, 23.366], [9.255, 9.721, 21.969], [2.864, 0.562, 19.757], [3.327, 2.402, 18.129], [6.53, 2.721, 21.763], [6.7, 2.656, 19.701], [7.474, 4.483, 14.652], [0.93, 6.342, 17.9], [7.778, 2.719, 23.352], [3.686, 7.972, 23.782], [5.117, 4.475, 22.246], [2.637, 4.424, 14.3], [10.079, 7.913, 17.815], [1.283, 2.716, 21.784], [4.001, 2.724, 21.967], [1.633, 9.529, 19.818], [0.954, 4.345, 17.139], [10.284, 4.992, 20.174], [5.116, 7.976, 22.244], [5.118, 0.974, 22.246], [5.571, 0.909, 20.015], [1.242, 7.974, 23.743], [8.924, 4.469, 23.784], [3.618, 6.267, 18.566], [10.371, 7.972, 22.268], [2.255, 4.33, 19.284], [8.118, 1.109, 19.485], [1.261, 5.577, 13.738], [1.242, 0.974, 23.743], [8.928, 0.969, 23.784], [0.186, 0.722, 16.245], [9.256, 6.222, 21.974], [3.685, 4.474, 23.781], [2.408, 0.831, 14.966], [3.27, 0.43, 12.944], [7.789, 8.97, 15.734], [4.373, 0.424, 18.12], [7.907, 7.984, 20.25], [2.839, 4.621, 16.394], [0.135, 7.818, 20.033], [9.58, 5.686, 14.125], [5.647, 5.529, 17.217], [3.645, 7.17, 12.222], [7.719, 4.692, 17.021], [3.965, 5.838, 14.035], [0.702, 9.652, 18.074], [5.613, 8.197, 12.626], [8.372, 10.481, 14.448], [8.145, 7.216, 14.521], [8.372, 2.137, 17.002], [6.194, 6.453, 14.03], [1.78, 9.226, 15.561], [1.116, 3.146, 15.329], [6.401, 2.192, 15.159]]}, "structure_after_r2SCAN": {"cell_angstrom": [10.5, 10.5, 29.0], "elements": "Si Si Si O O Si O Si O O O O O Si O Si O Si O O O Si O O Si O O O O O Si Si Si O Si Si O Si O O O O Si O Si O O O O O Si Si O O O Si Si O O O Si O O Si O O O O O O O O Hf O O O Hf O O O O O O O O O O O Hf Hf O O O O Hf O Hf Hf Hf Hf Hf O O O O Hf O Hf O Hf Hf O O O O Hf O O Hf O Hf Hf Hf O O Hf Hf O Hf Hf O O O O Hf O O O O O O O O O Dy Dy Dy O O O Y O Dy Y O O O O O O Dy Dy O O", "tags": "10000010011110101010001000001111110011000001101000111111111011110110100012221221221222211111122111212121121212221121112221122111221221211122122111111111111111111111", "positions_angstrom": [[5.909, 3.898, 11.283], [4.351, 6.326, 8.798], [2.448, 8.462, 7.949], [2.838, 4.144, 6.109], [7.627, 9.33, 5.251], [5.653, 1.527, 7.698], [5.188, 0.738, 8.998], [7.677, 0.293, 5.945], [6.146, 0.677, 6.379], [8.732, 5.239, 12.13], [6.165, 8.287, 18.397], [3.689, 6.4, 10.244], [5.654, 5.401, 11.704], [7.079, 5.138, 6.051], [7.193, 9.561, 10.71], [1.261, 4.443, 6.358], [1.914, 3.682, 10.323], [0.442, 7.311, 6.299], [4.435, 9.443, 10.75], [1.574, 8.473, 6.565], [0.241, 3.421, 5.557], [9.214, 2.897, 5.874], [6.249, 3.038, 12.647], [8.537, 1.519, 5.214], [8.112, 7.9, 5.881], [5.745, 7.101, 8.639], [7.882, 7.853, 7.502], [10.353, 6.924, 7.75], [9.768, 4.059, 9.966], [9.489, 10.216, 11.842], [0.113, 7.527, 9.258], [8.772, 9.92, 10.436], [8.491, 4.877, 10.591], [0.617, 6.172, 10.064], [7.291, 6.694, 8.491], [4.309, 4.074, 6.787], [5.559, 0.043, 12.711], [7.329, 1.286, 16.293], [3.362, 9.729, 8.297], [4.557, 2.524, 7.099], [8.149, 4.062, 5.489], [8.451, 0.153, 7.363], [8.473, 1.536, 8.231], [9.503, 8.587, 9.824], [3.94, -0.017, 9.592], [7.405, 5.312, 7.643], [1.429, 8.473, 9.206], [3.285, 7.091, 7.863], [7.002, 2.208, 8.301], [9.685, 7.836, 5.447], [5.904, 9.36, 11.685], [7.466, 2.82, 13.681], [8.147, 6.306, 9.81], [4.615, 3.215, 10.546], [8.749, 2.079, 13.018], [9.463, 0.606, 13.182], [1.325, 1.193, 14.847], [8.931, 0.851, 9.646], [0.578, 0.889, 13.426], [4.376, 4.826, 8.222], [3.113, 2.762, 10.928], [7.242, 3.856, 10.369], [3.067, 2.655, 12.564], [0.743, 4.589, 9.565], [0.984, 4.418, 7.978], [3.024, 1.111, 10.452], [0.948, 2.127, 17.887], [9.368, 2.627, 7.471], [2.901, 8.627, 13.353], [7.318, 6.586, 5.316], [1.026, 5.926, 5.721], [5.529, 4.662, 5.861], [7.733, 9.118, 19.294], [4.577, 5.627, 21.603], [7.064, 0.38, 23.362], [4.577, 9.126, 21.605], [2.403, 1.797, 19.266], [7.106, 5.627, 21.405], [1.859, 5.623, 21.426], [10.243, 4.488, 15.913], [7.063, 3.878, 23.36], [4.264, 0.373, 23.423], [5.679, 3.498, 19.693], [9.504, 7.374, 23.426], [1.818, 3.873, 23.382], [7.064, 7.383, 23.355], [9.833, 2.12, 21.611], [6.438, 2.2, 17.416], [10.249, 0.369, 17.836], [9.056, 5.487, 19.62], [9.105, 8.994, 17.632], [10.825, 7.619, 15.601], [6.34, 7.377, 15.496], [7.106, 9.134, 21.401], [3.115, 5.624, 23.006], [0.812, 0.308, 19.707], [2.368, 5.767, 19.381], [5.279, 7.043, 17.113], [10.951, 0.372, 21.906], [4.705, 3.822, 17.879], [8.356, 9.125, 22.99], [6.82, -0.21, 16.546], [1.86, 9.125, 21.425], [8.272, 3.781, 18.961], [9.02, 6.059, 17.707], [3.115, 2.122, 23.005], [3.895, 8.561, 16.813], [10.948, 3.871, 21.908], [3.357, 7.478, 19.812], [8.356, 5.624, 22.992], [3.115, 9.124, 23.006], [9.833, 9.122, 21.609], [3.414, 0.016, 19.44], [3.824, 1.864, 17.79], [7.108, 2.123, 21.403], [7.244, 2.09, 19.34], [7.881, 4.226, 14.418], [1.441, 5.837, 17.589], [8.356, 2.121, 22.992], [4.264, 7.374, 23.422], [5.695, 3.876, 21.886], [3.089, 4.12, 14.13], [10.559, 7.375, 17.496], [1.861, 2.118, 21.424], [4.579, 2.125, 21.607], [2.2, 8.975, 19.443], [1.337, 3.868, 16.871], [10.815, 4.423, 19.781], [5.694, 7.378, 21.884], [5.696, 0.376, 21.886], [6.124, 0.317, 19.673], [1.82, 7.375, 23.383], [9.502, 3.871, 23.424], [4.116, 5.741, 18.234], [10.949, 7.374, 21.908], [2.838, 3.779, 19.094], [8.658, 0.549, 19.202], [1.806, 5.382, 13.477], [1.82, 0.376, 23.383], [9.506, 0.37, 23.424], [0.601, 0.263, 15.944], [9.834, 5.624, 21.614], [4.262, 3.876, 23.421], [2.808, 0.506, 14.775], [3.442, 0.137, 12.718], [8.198, 8.621, 15.475], [4.91, -0.083, 17.781], [8.451, 7.422, 19.924], [3.246, 4.12, 16.201], [0.693, 7.284, 19.697], [10.068, 5.536, 13.895], [6.133, 5.008, 16.973], [3.784, 6.817, 12.291], [8.161, 4.219, 16.683], [4.492, 5.446, 13.974], [1.215, 9.112, 17.704], [5.814, 7.916, 12.389], [8.742, 10.318, 14.357], [8.633, 7.044, 14.126], [8.834, 1.686, 16.762], [6.737, 6.144, 13.53], [2.176, 8.888, 15.413], [1.481, 2.775, 15.059], [6.854, 1.933, 14.902]]}, "notes_on_the_results": {"known_limit": "Where our DFT code holds a lanthanide's 4f shell in the core, it uses pslibrary's PAW files with an added f projector. That projector was set by agreement with VASP, so a repeat in VASP isn't wholly independent. "}, "run_times": ["melt and quench of 2 cells with the learned potential PET-MAD, 64 runs (164 atoms): 2,912 to 4,964 s each on 4 vCPUs (AMD EPYC, Intel Xeon).", "r²SCAN relaxation in our DFT code, 128 runs (164 atoms): 131 to 1,145 s each on 16 vCPUs (AMD EPYC, Intel Xeon).", "HSE06 single point in our DFT code, 4 runs (164 atoms): 548 to 1,209 s each on 16 vCPUs (AMD EPYC, Intel Xeon)."]}